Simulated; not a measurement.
{"formula": "K2Cd2O3", "space_group": "P2_1/c", "property": "orbital make-up of the electronic states", "method": {"name": "r²SCAN, with Löwdin's projections of the states", "program": "our DFT code", "known_error": "In our tests on 61 crystals, our DFT code and VASP agreed within 0.05 eV on a centre and 1 point on a share nine times in ten, but another choice of orbitals often changes a share by 10 to 60% of itself, and typically moves a centre by 0.1 eV, or by 0.3 for an early metal's d and 0.7 for a metal's p."}, "notes": ["Our DFT code projects the states on free atoms' orbitals, made orthogonal by Löwdin's method, and our own script averages over energy, so counts and shares are approximate.", "A shell's centre is the mean energy of the middle 80% of its filled states, over all its element's atoms, and its marks are the means around their 10% and 90% points. Its count includes its share of the bonds, so a formally empty shell has one too.", "What a shell has below the lowest energy that is counted, as in the 2s bands of N, O and F, is left out, so its count can be short.", "In our tests against measurement (in arXiv:1505.05245 and arXiv:2007.11150), r²SCAN put the d states of Zn and Cd 1.6 to 3.2 eV too high.", "Energies are from the valence-band top, and states are counted down to −12 eV, or −17 for K 3p and Cd 4d. A shell may have gaps between its marks, so its centre is a mean and needn't be a level. Weight in a distant band can pull a mark far out, and the centre too.", "The shares of the highest filled and the lowest empty state are means over any states that are degenerate with them. Those within 0.3 eV can differ, since a flatter band nearby can outweigh that state.", "The remaining notes are on the crystal's structure and ground state.", "The gap of an oxide of Zn, Cd, In or tetravalent Sn in r²SCAN is often half the real one."], "caution": "Some of these results are doubtful; see the notes after them.", "values": {"filled_shells": {"K 3p": {"electrons_per_atom": 6.0, "centre_eV": -12.79, "lower_mark_eV": -13.1, "upper_mark_eV": -12.6}, "Cd 4d": {"electrons_per_atom": 9.9, "centre_eV": -6.75, "lower_mark_eV": -7.2, "upper_mark_eV": -5.5}, "O 2p": {"electrons_per_atom": 5.3, "centre_eV": -1.38, "lower_mark_eV": -4.2, "upper_mark_eV": -0.3}}, "shares_within_0.3_eV_of_the_valence_band_top_percent": {"O 2p": 89, "Cd 4d": 7, "the rest": 3}, "shares_within_0.3_eV_of_the_conduction_band_bottom_percent": {"O 2p": 14, "Cd 4d": 1, "the rest": 85}, "shares_of_the_highest_filled_state_percent": {"O 2p": 86, "Cd 4d": 11, "the rest": 2}, "shares_of_the_lowest_empty_state_percent": {"O 2p": 8, "the rest": 92}}, "structure": {"cell": {"a": 6.423, "b": 6.629, "c": 6.768, "beta": 117.88}, "sites": [["K", "4e", 0.1596, 0.1546, 0.4118], ["Cd", "4e", 0.3386, 0.6262, 0.5773], ["O", "2a", 0, 0, 0], ["O", "4e", 0.3704, 0.5986, 0.2626]], "relaxed_in": "r²SCAN", "starting_structure": "a measured one from the Crystallography Open Database"}, "ground_state": {"method": "r²SCAN", "program": "our DFT code", "energy_above_hull_meV_per_atom": 0, "magnetic_order": "none"}, "notes_on_the_results": {"notes": ["The highest energy at which K 3p holds most of the states is −12.54 eV, and the next band begins 5.15 eV above that.", "The rest of the states lies in shells that aren't named, such as most elements' outer s, or in no orbital, as between the atoms. At the conduction-band bottom it is so large that the named shells are a poor description. Most metals' empty p shells aren't projected on, so their neighbours' counts and shares take in part of that weight."]}, "run_times": {"this_property": ["Our DFT code, r²SCAN single point with density of states (14 atoms, 100 k-points, 900-point k-mesh for the density of states): 30 s on 16 vCPUs (AMD EPYC)."]}}